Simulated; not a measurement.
{"formula": "Au4HgP10", "space_group": "R3m", "property": "band gap", "method": {"name": "HSE06, without phonons or spin–orbit coupling, but for the values that name the coupling", "program": "dft", "known_error": "In our tests HSE06 closed several narrow gaps, of up to 0.3 eV, and an optical one of 0.75 eV. A zero can also be false where the real crystal has a lower symmetry."}, "structure": {"cell": {"a": 7.395, "c": 18.43}, "sites": [["Au", "3a", 0, 0, 0], ["Au", "9b", 0.1311, 0.8689, 0.4642], ["Hg", "3a", 0, 0, 0.5893], ["P", "3a", 0, 0, 0.1294], ["P", "9b", 0.1589, 0.8411, 0.3309], ["P", "9b", 0.1704, 0.8296, 0.8349], ["P", "9b", 0.1747, 0.8253, 0.9547]], "relaxed_in": "r²SCAN", "starting_structure": "a guess, made by putting other elements into another crystal's structure, and relaxing or resizing it with learned potentials"}, "values": {"band_gap_eV": 0.0, "band_gap_with_spin_orbit_eV": 0.0}, "ground_state": {"method": "r²SCAN", "program": "dft", "energy_above_hull_meV_per_atom": 72, "band_gap_eV": 0.0, "band_gap_with_spin_orbit_eV": 0.0, "magnetic_order": "none"}, "notes_on_the_results": {"notes": ["When HSE06 is made self-consistent with spin–orbit coupling, there is still no gap.", "The remaining notes are on the crystal's structure and ground state.", "The ground state's Fermi level lies about 1.0 eV below a gap of about 0.4 eV, with 2 holes between them for every 15 atoms."]}, "run_times": {"this_property": ["HSE06 single point with band energies (15 atoms, 4×4×4 k-mesh, bands at 5 k-points): 39 s on 16 vCPUs (AMD EPYC).", "r²SCAN+SOC single point with band energies (15 atoms, 98 k-points, with a search for the band edges over many further k-points): 33 s on 16 vCPUs (AMD EPYC).", "HSE06+SOC single point with band energies (15 atoms, 4×4×4 k-mesh, bands at 3 k-points): 8.8 min on 32 vCPUs (Intel Xeon).", "Together these used 5.0 vCPU-hours."]}}